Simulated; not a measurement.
{"formula": "ErMnO3", "space_group": "P6_3cm", "property": "magnetic ground state among collinear orders", "method": {"name": "r²SCAN+U (U = 1.7 eV on Mn)", "program": "our DFT code", "known_error": "On oxides and halides with a U in our tests, it told rightly whether a magnet has a net moment or is an antiferromagnet in 158 of 184, missed measured ordered moments by 0.3 μB on average, and gave an order to 10 of 11 that really have none. Its competing phases and elements may have used any of our builds. Put on one zero, their energies agreed within 0.13 meV per atom in nine of ten, but about one magnetic run in fifty ended in another state."}, "notes": ["The moments are spins alone, and a site's is that within a sphere whose radius is about 0.4 of its atom's shortest bond.", "Er is calculated as trivalent, with its 4f electrons held in the core, so their moment and levels are left out. Its PAW file is pslibrary's, regenerated with an added f projector that was set by agreement with VASP.", "In our tests on oxides, the gap in r²SCAN with a U missed measured ones by 0.5 eV on average, and was about as often too wide as too narrow."], "caution": "Some of these results are doubtful; see the notes after them.", "values": {"magnetic_order_without_4f_moments": "ferrimagnetic", "kind_of_order_is_decided_in_this_method": false, "net_moment_without_4f_moments_μB_per_formula_unit": 1.33, "magnetisation_without_4f_moments_T": 0.26, "site_moments_without_4f_moments_μB": {"Mn": [3.26, -3.21]}, "list_of_orders": [{"order": "the ground state's order (spins opposed in 2/3 of the Mn–Mn pairs at 3.52 Å and 4/9 at 6.04 Å)", "energy_meV_per_magnetic_atom": -22}, {"order": "spins opposed in 2/3 of the Mn–Mn pairs at 3.52 Å and 5/9 at 6.04 Å", "energy_meV_per_magnetic_atom": -22}, {"order": "spins opposed in 2/3 of the Mn–Mn pairs at 3.52 Å and 2/3 at 6.04 Å", "energy_meV_per_magnetic_atom": -21}, {"order": "spins opposed in 4/9 of the Mn–Mn pairs at 3.52 Å and 2/9 at 6.04 Å", "energy_meV_per_magnetic_atom": -12.0}, {"order": "parallel spins", "energy_meV_per_magnetic_atom": 0}]}, "structure": {"cell": {"a": 6.076, "c": 11.388}, "sites": [["Er", "2a", 0, 0, 0], ["Er", "4b", "1/3", "2/3", 0.0454], ["Mn", "6c", 0.3336, 0, 0.2758], ["O", "2a", 0, 0, 0.3007], ["O", "4b", "1/3", "2/3", 0.2547], ["O", "6c", 0.3051, 0, 0.1117], ["O", "6c", 0.361, 0, 0.4397]], "relaxed_in": "r²SCAN+U (U = 1.7 eV on Mn)", "starting_structure": "a measured one from the Crystallography Open Database"}, "measured": ["The measured magnetic order of its Mn atoms is antiferromagnetic, at 20 K, by optical second-harmonic generation, on a single crystal, with neighbouring moments at 120° to one another (Giraldo et al., Nature Communications, 2021).", "The measured magnetic order is ferrimagnetic, with both Er and Mn moments ordered, down to 30 mK, by neutron diffraction and magnetometry, on a single crystal (Meier et al., arXiv:1208.1316, 2012). The calculation holds the 4f electrons of Er in the core, and so leaves out their moments.", "A real order can be non-collinear, or repeat over a longer distance than any of the few arrangements that are calculated."], "ground_state": {"method": "r²SCAN+U", "program": "our DFT code", "energy_above_hull_meV_per_atom": 0}, "notes_on_the_results": {"notes": ["By their coarse meshes of k-points, the list's energies can be several meV off.", "The magnetic order is undecided, since the lowest states are too close to rank with confidence. One of them has opposed spins and no net moment, and the values are for another. Spins are opposed in 2/3 of the Mn–Mn pairs at 3.51 Å.", "This is the lowest state found from 13 collinear starts. The list's distances and energies, per Mn, are from rougher runs with fewer k-points, on the structure relaxed from parallel spins. With the two compared states relaxed and with the full k-points, this state lies 24 meV per Mn below parallel spins. The gap depends on the order: in r²SCAN+U and on the same k-points, another state, with opposed spins and no net moment, has a gap that is 0.06 eV wider. The list leaves out further states, from −11.5 up. In the list, the state at 0 is a metal.", "The electrons with a U may settle in several states, and this is the lowest that a search found in this cell."]}}